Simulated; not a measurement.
{"material": "amorphous In₉₁Si₉ oxide", "family": "amorphous oxide semiconductors", "design": {"base": "In", "second": "Si", "second_percent": 9, "third": null, "third_percent": 0, "fourth": null, "fourth_percent": 0}, "nominal_atomic_percent": {"In": 35.76, "O": 60.71, "Si": 3.54}, "method": "One cell of this glass, which learned potentials quenched from the melt and DFT then relaxed. One cell's values scatter about the glass's. Springs kept the hot anions from pairing. So fast a quench leaves more disorder than a real glass has, and the composition may really crystallise or unmix. VASP then calculated the cells in r²SCAN+rVV10 at one k-point, without spin. A cell counts as relaxed if no force is over 0.15 eV/Å. A learned potential proposes how the ions follow a strain or a field, and directions in which it slides are pinned. That can leave one cell's modulus a fifth too high. The moduli are Voigt's averages, an upper bound. Neighbours are counted within 1.32 times the cation's usual distance to its three nearest anions, and their means are over the cations. The mean bond length averages each kind of bond's median. The formation energy is from the elements' crystals and molecules, whose runs had their own cutoff and k-meshes, with no correction. The electrons' responses are plain r²SCAN's. ε∞ is from our DFT code, by perturbation theory on a 3×3×3 mesh, with the cells as VASP had relaxed them. The ions' part of κ is VASP's, with Born charges from a finite field at one k-point. The spectrum is VASP's, of independent electrons on a 3×3×3 mesh, with the empty bands raised by HSE06's shift. Tauc's line is fitted where α is 30,000 to 200,000 per cm, and no gap is given where it ends well below the cells' lowest transitions. The index is at 633 nm, from our DFT code's ε∞, with that spectrum's dispersion.", "check_against_measurements": {"summary": "Against measurements on dense films and bulk glasses of oxides and oxynitrides, this method's mean error, and its root-mean-square error in a change, were: density 1% low and 5% (45 cases); Young's modulus 18% low and 21% (29 cases); index 1% high and 3% (34 cases); dielectric constant κ 3% low and 37% (76 cases); Tauc gap 13% low and 23% (31 cases, and 1 with no value). Over amorphous materials of all sorts, they were 1% high and 2% for 50 bond lengths, and 1% high and 13% for 53 coordination numbers. No formation energy or thermal conductivity was compared. Those cases had ε∞ from VASP's finite field at one k-point, so the index and κ with our DFT code's ε∞ haven't been compared with measurements.", "properties": {"density": {"bar": "met", "least_change_taken_as_resolved": "12%"}, "Young's modulus": {"bar": "missed, with an error in a change of 21% (23% among films), against a bar of 11% and 64% for predicting no change", "least_change_taken_as_resolved": "26%"}, "refractive index": {"bar": "missed, with an error in a change of 4.1% among films, against a bar of 3.5% and 19% for predicting no change", "least_change_taken_as_resolved": "7%"}, "dielectric constant κ": {"bar": "missed, with an error in a change of 37% (45% among films), against a bar of 15% and 90% for predicting no change", "least_change_taken_as_resolved": "57%"}, "mean bond length": {"bar": "missed, with an error in a change of 2.7% among films, against a bar of 2% and 22% for predicting no change", "least_change_taken_as_resolved": "4%"}, "mean coordination number": {"bar": "missed, with an error in a change of 13% (15% among films), against a bar of 10% and 69% for predicting no change", "least_change_taken_as_resolved": "17%"}}}, "atoms_in_the_cell": {"In": 36, "O": 62, "Si": 4}, "density_g_per_cm3": 6.461, "youngs_modulus_gpa": 103.963, "mean_coordination": 5.375, "mean_bond_length_angstrom": 2.12, "formation_energy_ev_per_atom": -1.894, "static_dielectric_constant": 15.427, "refractive_index": 2.149, "bulk_modulus_gpa": 113.169, "shear_modulus_gpa": 38.594, "electronic_dielectric_constant": 4.317, "hse06_gap_between_levels_at_gamma_ev": 1.957, "failures": [], "structure_from_the_learned_potential": {"cubic_cell_side_angstrom": 11.07, "positions_angstrom": {"In": [[6.668, 2.724, 10.991], [3.68, 7.972, 9.17], [6.724, 4.979, 2.076], [7.594, 2.869, 7.345], [7.65, 10.684, 6.247], [6.471, 8.297, 0.349], [3.885, 10.386, 0.767], [0.492, 7.284, 9.392], [10.021, 4.402, 9.02], [9.989, 4.156, 1.136], [4.411, 3.111, 8.355], [6.538, 5.785, 9.475], [1.81, 7.472, 1.287], [6.541, 5.426, 5.428], [4.443, 3.194, 5.044], [1.057, 10.084, 7.676], [1.402, 2.336, 10.068], [3.885, 5.192, 0.247], [8.222, 10.758, 1.249], [4.616, 7.502, 3.276], [7.871, 2.384, 3.696], [9.761, 5.792, 5.854], [2.198, 10.343, 3.934], [10.192, 1.968, 5.975], [5.482, 10.681, 3.56], [8.607, 7.917, 8.08], [9.459, 1.194, 9.463], [5.356, 8.421, 6.573], [3.307, 2.343, 1.759], [11.038, 1.028, 2.484], [1.17, 3.357, 3.847], [6.186, 10.815, 9.119], [0.869, 10.271, 10.944], [8.014, 8.111, 3.973], [9.453, 7.265, 0.65], [2.37, 7.195, 5.771]], "O": [[9.869, 6.15, 7.882], [10.436, 2.91, 10.474], [0.361, 0.529, 9.232], [1.224, 3.812, 8.491], [0.924, 3.078, 5.936], [1.92, 1.223, 3.214], [9.069, 9.482, 5.228], [7.973, 1.548, 5.629], [0.632, 8.755, 5.946], [3.258, 8.319, 7.176], [10.663, 11.061, 6.368], [8.411, 4.224, 5.754], [5.453, 1.705, 9.622], [4.782, 9.426, 10.237], [1.608, 7.194, 3.853], [8.023, 7.249, 10.023], [9.676, 2.684, 7.834], [10.053, 2.153, 3.938], [4.971, 10.557, 7.245], [0.467, 3.054, 1.904], [5.501, 7.221, 8.367], [4.548, 1.089, 5.222], [2.422, 10.827, 6.113], [7.4, 0.406, 3.027], [10.293, 0.002, 0.93], [4.726, 4.741, 9.47], [3.869, 9.268, 4.225], [5.882, 6.297, 0.416], [8.027, 3.217, 1.784], [2.675, 3.495, 0.155], [10.443, 8.806, 8.477], [7.133, 9.287, 7.684], [7.83, 6.993, 6.054], [6.465, 9.393, 4.93], [1.197, 5.694, 6.645], [0.165, 6.322, 1.94], [8.25, 8.625, 1.869], [4.634, 0.774, 2.021], [6.21, 3.821, 3.989], [5.274, 3.703, 1.143], [3.248, 4.043, 6.643], [0.106, 8.329, 0.189], [2.324, 0.774, 0.189], [3.493, 6.443, 1.902], [7.386, 9.931, 10.614], [3.323, 1.523, 7.701], [7.693, 4.008, 9.337], [2.184, 9.513, 1.652], [2.446, 6.718, 10.352], [1.904, 9.206, 9.372], [5.325, 9.092, 1.963], [6.58, 6.587, 3.472], [5.791, 3.703, 6.763], [10.562, 5.73, 10.514], [9.959, 7.219, 4.202], [3.187, 3.643, 3.472], [8.651, 5.665, 1.604], [0.11, 10.259, 3.811], [4.609, 6.71, 5.306], [7.783, 0.816, 8.132], [11.057, 5.025, 4.245], [8.103, 1.311, 10.971]], "Si": [[1.663, 4.151, 6.959], [3.813, 0.454, 6.596], [0.18, 6.476, 3.541], [10.648, 9.796, 5.28]]}}, "structure_relaxed_by_dft": {"cubic_cell_side_angstrom": 11.042, "positions_angstrom": {"In": [[6.633, 2.724, 10.959], [3.668, 7.965, 9.151], [6.713, 4.97, 2.079], [7.565, 2.86, 7.343], [7.621, 10.672, 6.22], [6.452, 8.272, 0.345], [3.863, 10.365, 0.768], [0.472, 7.246, 9.357], [9.984, 4.379, 9.014], [9.976, 4.132, 1.15], [4.38, 3.122, 8.324], [6.527, 5.776, 9.443], [1.806, 7.453, 1.273], [6.564, 5.414, 5.427], [4.447, 3.205, 5.021], [1.052, 10.075, 7.649], [1.393, 2.319, 10.034], [3.875, 5.176, 0.246], [8.197, 10.711, 1.226], [4.612, 7.483, 3.276], [7.845, 2.356, 3.645], [9.786, 5.802, 5.876], [2.179, 10.282, 3.923], [10.132, 1.988, 5.948], [5.456, 10.659, 3.554], [8.586, 7.929, 8.079], [9.433, 1.174, 9.449], [5.345, 8.407, 6.559], [3.274, 2.341, 1.752], [11.021, 1.013, 2.467], [1.173, 3.337, 3.847], [6.18, 10.792, 9.103], [0.852, 10.235, 10.901], [8.002, 8.09, 3.963], [9.426, 7.226, 0.669], [2.4, 7.143, 5.759]], "O": [[9.879, 6.165, 7.914], [10.398, 2.871, 10.464], [0.366, 0.526, 9.193], [1.217, 3.807, 8.481], [0.909, 3.062, 5.93], [1.922, 1.213, 3.236], [9.031, 9.467, 5.214], [7.92, 1.566, 5.596], [0.626, 8.738, 5.928], [3.249, 8.299, 7.155], [10.634, 0.015, 6.323], [8.433, 4.231, 5.793], [5.435, 1.714, 9.565], [4.779, 9.413, 10.219], [1.627, 7.182, 3.85], [8.023, 7.204, 10.006], [9.65, 2.672, 7.827], [10.009, 2.149, 3.9], [4.948, 10.543, 7.237], [0.505, 3.038, 1.89], [5.495, 7.223, 8.362], [4.543, 1.102, 5.212], [2.41, 10.797, 6.087], [7.375, 0.388, 3.003], [10.255, 0.015, 0.898], [4.721, 4.739, 9.442], [3.869, 9.24, 4.234], [5.881, 6.268, 0.424], [8.006, 3.195, 1.734], [2.687, 3.475, 0.114], [10.419, 8.822, 8.468], [7.107, 9.276, 7.661], [7.834, 6.983, 6.071], [6.442, 9.368, 4.913], [1.159, 5.684, 6.628], [0.185, 6.298, 1.937], [8.231, 8.603, 1.868], [4.623, 0.786, 2.016], [6.228, 3.815, 3.975], [5.248, 3.691, 1.158], [3.231, 4.063, 6.614], [0.096, 8.299, 0.179], [2.298, 0.769, 0.21], [3.494, 6.434, 1.889], [7.416, 9.858, 10.537], [3.28, 1.537, 7.679], [7.677, 3.999, 9.316], [2.173, 9.485, 1.666], [2.432, 6.69, 10.31], [1.914, 9.197, 9.347], [5.307, 9.075, 1.953], [6.568, 6.579, 3.481], [5.778, 3.717, 6.744], [10.53, 5.684, 10.527], [9.954, 7.216, 4.202], [3.186, 3.655, 3.46], [8.66, 5.651, 1.706], [0.09, 10.216, 3.772], [4.606, 6.668, 5.308], [7.769, 0.812, 8.098], [11.038, 5.007, 4.235], [8.026, 1.271, 10.915]], "Si": [[1.644, 4.139, 6.946], [3.793, 0.463, 6.579], [0.195, 6.462, 3.536], [10.612, 9.776, 5.256]]}}, "run_times": ["melt and quench on the learned potential PET-MAD-S 1.6, 2 runs (99 atoms): 2,994 to 3,432 s each on 16 vCPUs (AMD EPYC).", "melt and quench on the learned potential PET-MAD-S 1.6 (99 atoms): 9,247 s on 4 vCPUs (AMD EPYC).", "r²SCAN response to a field in our DFT code, 4 runs (99 to 102 atoms): 25 to 28 s each on one H100."]}